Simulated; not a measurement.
{"about": "The threshold displacement energy is the least kinetic energy that one atom of a crystal has to be given for a defect to be left behind. It decides which ions and electrons damage the crystal in plasma etching, ion implantation and electron microscopy, and it depends strongly on the direction of the kick.", "case": "Al, bonded to 4 N, in AlN (wurtzite structure), kicked in one direction (random direction 6, along [−0.51 0.89 −0.38 −1], 42° from pointing at a bonded neighbour)", "series": ["Displacing Al, bonded to 4 N, in AlN (wurtzite structure), as the kick's direction (indexed in hexagonal axes) changes", "Displacing an atom A, bonded to 4 X, in crystals AX of the wurtzite structure, with the kick's direction fixed (random direction 6, along [−0.51 0.89 −0.38 −1], 42° from pointing at a bonded neighbour), as the crystal changes"], "method": "Born–Oppenheimer molecular dynamics in r²SCAN, in VASP (plane waves to 400 eV, the PAW files Al_GW, N_GW_new, the Γ point alone, no spin, and Gaussian smearing of 0.1 eV), in a cell of 192 atoms at the lattice constants of r²SCAN. One atom of the relaxed crystal is given the kick, and our own velocity Verlet integrator moves the atoms on VASP's forces. Friction on the half of the atoms that lie farthest from the kick stands in for the rest of the crystal. A trajectory ends once every atom is back on a site of its own element, though not necessarily its first one, or once the damage has stopped changing. What is left is then relaxed, and counts as damage if an atom is still out of place and the cell lies over 0.5 eV above the perfect one. The kick is raised in strides of 20%, or more while no atom gets far, and the first stride that leaves damage is halved. Where an atom first went over 1.8 bonds and came back, at under two thirds of the threshold, the kicks 9.5% on either side are tried too.", "limits": "The nuclei are classical and start at rest, with no thermal or zero-point motion, which would blur the threshold. The electrons stay in their lowest state without spin, so excited states and doping play no part. The cell as a whole is neutral, though a vacancy and an interstitial in it can take opposite charges. Damage counts as lasting if it's still there at the end, however small the barrier to its healing, so much of it may not survive at room temperature. A stronger kick doesn't always leave more damage, and a narrow window of damage can be missed between the kicks that were tried, or below them.", "tests_of_the_method": "The cell's size, the friction and the rules for ending a trajectory were tested without DFT, on 180 thresholds in eight classical models of Si, diamond, SiC, GaN, CdTe, quartz and MgO, against longer runs in cells of about 4,000 atoms with no friction, and with the damage relaxed in both. Of the thresholds for any damage, 60% were the same and 86% within 20%, but 8% differed by over a factor of 1.5, and those for a vacancy and an interstitial did about as well. In the same models a search in steps of 9.5% found a lower window of damage in a tenth of the cases, a median 30% lower. The PAW files' errors at short range are from two free atoms' energy in r²SCAN, in VASP at 400 eV, less that with all electrons, in PySCF. Of 24 relaxed vacancy–interstitial pairs that were drawn at random (in Al2O3, AlN, GaAs, Ge, MgO, Si3N4, SiC, SiGe, SiO2), and run for 0.5 ps at about 250 K, 24 lasted. ", "lab_check": "In tetrahedral semiconductors this method passed its check against measurements. It sets r²SCAN's least threshold for a vacancy and an interstitial, over 10 to 16 directions, against one study's least threshold for each atom, as measured by irradiation with electrons: Si in Si, 10.4 against 12.9 eV (−19%, Loferski and Rappaport, Phys. Rev. 111, 432 (1958)); Ge in Ge, 9.52 against 14.5 eV (−34%, Loferski and Rappaport, Phys. Rev. 111, 432 (1958)); C in diamond, 31.1 against 35 eV (−11%, Phys. Rev. B 14, 3690 (1976)); C in SiC (3C), 18 against 21 eV (−14%, Limoge, C. R. Physique 9, 370 (2008)); As in GaAs, 10.4 against 10 eV (+4%, Barry et al., IEEE Trans. Nucl. Sci. 37, 1726 (1990)); P in InP, 10.4 against 8 eV (+30%, Massarani and Bourgoin, Phys. Rev. B 34, 2470 (1986)); Ga in GaN, 23.7 against 19 eV (+25%, IEEE Trans. Nucl. Sci. (2002)). The median error is 19%, against a pass mark of 25%. Of the 13 pairs whose measured values differ by a factor of 1.5 or more, 11 are in the right order, against a mark of 80%, and the error in their log ratios is 32% of those ratios' size, against a mark of 50%. Our rule for an empty site was changed after InP's first results had been seen. That is 7 of the 14 atoms that were planned, and the rest were left out for their cost and their little use in chips. Indium in InP wasn't among them, as its two measurements disagree (3 to 4 eV, and 6.7), but our 10.4 eV is at least 55% over both, and with 6.7 the pairs' order would just miss its mark. Our damage may be among any element and has to last only a picosecond or less, whereas a measurement is put down to one element, and sees only defects that last far longer.", "crystal_in_r²SCAN": {"name": "AlN (wurtzite structure)", "axes_in_which_directions_are_indexed_Å": {"a": [3.103, 0.0, 0.0], "b": [-1.552, 2.687, 0.0], "c": [0.0, 0.0, 4.976]}, "volume_per_atom_Å³": 10.37, "masses_Da": {"Al": 26.98, "N": 14.01}, "shortest_distance_between_the_supercell's_images_Å": 13.6, "the_struck_atom's_bonds_Å": {"N": [1.89, 1.89, 1.89, 1.9]}, "the_struck_atom's_Bader_charge": 2.4, "mean_Bader_charges": {"Al": 2.4, "N": -2.4}}, "direction": {"name": "random direction 6, along [−0.51 0.89 −0.38 −1], 42° from pointing at a bonded neighbour", "unit_vector": [-0.363, 0.528, -0.768], "atoms_near_its_line": [{"element": "N", "ahead_Å": 0.54, "aside_Å": 1.81}, {"element": "N", "ahead_Å": 1.4, "aside_Å": 1.27}, {"element": "Al", "ahead_Å": 2.86, "aside_Å": 1.12}, {"element": "Al", "ahead_Å": 3.98, "aside_Å": 1.78}, {"element": "N", "ahead_Å": 4.34, "aside_Å": 0.47}]}, "threshold_displacement_energy_in_r²SCAN": {"for_any_lasting_damage": {"eV": 49.1, "between_eV": [46.9, 51.4]}, "for_a_vacancy_and_an_interstitial": {"eV": 49.1, "between_eV": [46.9, 51.4]}, "about": "Each is the middle of the two kicks that it lies between. The second needs an empty site: one that is left over when as many sites as possible are each given an atom of their own, within 0.8 of their shortest bond, or 0.65 for an atom of another element that has a nearer site. The second is usually sought up to three times the first, or 153 eV. The first also counts switched bonds and swapped atoms, if they cost over 0.5 eV. Either counts damage among any of the crystal's elements, and not only the struck one."}, "kicks_tried_in_r²SCAN": [{"kick_eV": 11.9, "outcome": "no damage: the crystal healed", "farthest_move_of_the_struck_atom_Å": 1.5, "most_kinetic_energy_of_another_atom_eV": 1.5, "fs": 84, "steps": 31, "drift_in_energy_as_percent_of_the_kick": 1.4}, {"kick_eV": 14.3, "outcome": "no damage: the crystal healed", "farthest_move_of_the_struck_atom_Å": 1.68, "most_kinetic_energy_of_another_atom_eV": 1.8, "fs": 102, "steps": 38, "drift_in_energy_as_percent_of_the_kick": 1.3}, {"kick_eV": 17.2, "outcome": "no damage: the crystal healed", "farthest_move_of_the_struck_atom_Å": 1.98, "most_kinetic_energy_of_another_atom_eV": 2.1, "fs": 124, "steps": 50, "drift_in_energy_as_percent_of_the_kick": 0.8}, {"kick_eV": 20.6, "outcome": "no damage: the crystal healed", "farthest_move_of_the_struck_atom_Å": 2.44, "most_kinetic_energy_of_another_atom_eV": 2.4, "fs": 149, "steps": 62, "drift_in_energy_as_percent_of_the_kick": 1.4}, {"kick_eV": 24.8, "outcome": "no damage: the crystal healed", "farthest_move_of_the_struck_atom_Å": 2.8, "most_kinetic_energy_of_another_atom_eV": 2.9, "fs": 151, "steps": 67, "drift_in_energy_as_percent_of_the_kick": 1.1}, {"kick_eV": 29.7, "outcome": "no damage: the crystal healed", "farthest_move_of_the_struck_atom_Å": 3.06, "most_kinetic_energy_of_another_atom_eV": 3.5, "fs": 153, "steps": 78, "drift_in_energy_as_percent_of_the_kick": 1.0}, {"kick_eV": 35.7, "outcome": "no damage: the crystal healed", "farthest_move_of_the_struck_atom_Å": 3.31, "most_kinetic_energy_of_another_atom_eV": 4.2, "fs": 151, "steps": 88, "drift_in_energy_as_percent_of_the_kick": 0.8}, {"kick_eV": 42.8, "outcome": "no damage: the crystal healed, after 2 Al atoms had changed places", "farthest_move_of_the_struck_atom_Å": 4.32, "most_kinetic_energy_of_another_atom_eV": 4.9, "fs": 345, "steps": 144, "drift_in_energy_as_percent_of_the_kick": 0.2}, {"kick_eV": 46.9, "outcome": "no damage: the crystal healed, after 2 Al atoms had changed places", "farthest_move_of_the_struck_atom_Å": 4.71, "most_kinetic_energy_of_another_atom_eV": 5.3, "fs": 219, "steps": 108, "drift_in_energy_as_percent_of_the_kick": 0.3}, {"kick_eV": 51.4, "outcome": "damage (empty sites: 1 Al; atoms between sites or sharing one: 1 Al)", "farthest_move_of_the_struck_atom_Å": 5.07, "most_kinetic_energy_of_another_atom_eV": 5.6, "stored_energy_eV": 11.64, "fs": 341, "steps": 147, "drift_in_energy_as_percent_of_the_kick": 0.1}], "course_of_the_weakest_damaging_kick_in_r²SCAN": {"kick_eV": 51.4, "columns": ["fs", "the struck atom's distance from its site, Å", "its kinetic energy, eV", "the cell's potential energy, eV"], "rows": [[3.52, 0.67, 46.62, 4.64], [4.72, 0.88, 43.44, 7.37], [7.21, 1.3, 37.8, 10.77], [10.57, 1.82, 30.88, 15.32], [15.88, 2.53, 23.87, 17.39], [23.79, 3.4, 12.29, 25.89], [35.64, 4.05, 4.9, 28.41], [54.31, 4.6, 1.02, 35.15], [81.29, 4.93, 0.22, 33.22], [120.12, 4.68, 0.64, 31.04], [181.94, 4.91, 0.85, 27.54], [271.56, 4.46, 0.05, 22.97]], "highest_potential_energy": {"eV": 36.47, "as_percent_of_the_kick": 71, "fs": 69.0, "the_struck_atom's_distance_from_its_site_Å": 4.86}, "most_kinetic_energy_of_another_atom": {"element": "Al", "eV": 5.61, "fs": 16.7}, "closest_approaches_Å": {"Al–Al": 1.66, "Al–N": 1.41, "N–N": 2.38}, "error_of_the_PAW_files_for_two_free_atoms_that_close_as_percent_of_the_kick": {"Al–Al": 0.0, "Al–N": 0.1}}, "what_it_leaves_in_r²SCAN": {"kick_eV": 51.4, "the_struck_atom_ends": "on another site of its own element, 4.4 Å from its start", "empty_sites": [{"element": "Al", "from_the_struck_atom's_site_Å": 0.0}], "atoms_out_of_place": 1, "those_atoms": [{"atom": "another Al (number 185)", "moved_Å": 2.03, "nearest_site": "N", "from_that_site_Å": 2.01, "from_the_nearest_empty_site_or_its_periodic_image_Å": 4.97, "neighbours_Å": [["N", 1.88], ["N", 1.88], ["N", 1.9], ["N", 2.26], ["N", 2.29], ["N", 2.29], ["Al", 2.32], ["Al", 2.33]]}], "atoms_that_took_a_like_atom's_site": 1, "stored_energy_eV": 11.64, "stored_as_percent_of_the_kick": 23}, "energies_by_method": {"about": "Single points in VASP, without spin, on the r²SCAN structures from the kick of 51.4 eV, each less the perfect cell's energy in the same method. They show how far the methods agree on the energies behind the threshold, and aren't thresholds themselves.", "potential_energy_of_its_highest_frame": {"r²SCAN": {"eV": 36.48}, "PBEsol": {"eV": 34.23, "percent_over_r²SCAN": -6.2}, "RPBE": {"eV": 35.05, "percent_over_r²SCAN": -3.9}, "HSE06": {"eV": 36.19, "percent_over_r²SCAN": -0.8}, "with_other_settings": {"r²SCAN on four k-points": {"eV": 36.46, "percent_over_r²SCAN": 0.0}}, "the_methods_agree_on_its_sign": true}, "energy_stored_in_the_relaxed_damage": {"r²SCAN": {"eV": 11.64}, "PBEsol": {"eV": 11.07, "percent_over_r²SCAN": -4.9}, "RPBE": {"eV": 11.32, "percent_over_r²SCAN": -2.7}, "HSE06": {"eV": 11.54, "percent_over_r²SCAN": -0.8}, "with_other_settings": {"r²SCAN on four k-points": {"eV": 11.64, "percent_over_r²SCAN": 0.0}}, "the_methods_agree_on_its_sign": true}, "spin": "In r²SCAN, a start from parallel moments on the atoms around the damage finds no lower state with spin."}, "projectiles_from_r²SCAN's_threshold_for_any_damage": {"about": "The least energy with which each could hand a free atom of this element 49.1 eV, in one head-on collision. These aren't a real ion's thresholds: it loses energy on its way in and pushes on several atoms at once, but in a compound can hand on more by way of another element's atom.", "ions_eV": {"H": 354.0, "He": 109.0, "B": 60.1, "F": 50.6, "Ar": 51.0, "As": 63.1, "Xe": 86.8}, "electron_keV": 426.0}, "structures": {"about": "Lengths are in Å, positions are Cartesian, and atoms are counted from 0.", "primitive_cell": {"symbols": ["Al", "Al", "N", "N"], "cell": [[3.1032, 0.0, 0.0], [-1.5516, 2.6875, 0.0], [0.0, 0.0, 4.9755]], "positions": [[0.0, 1.7916, 4.9638], [1.5516, 0.8958, 2.4761], [0.0, 1.7916, 1.8864], [1.5516, 0.8958, 4.3742]]}, "struck_atom_of_the_primitive_cell": 0, "supercell_in_primitive_vectors": [[3, 3, -2], [-3, -3, -2], [1, 5, 0]], "struck_atom_of_the_supercell": {"number": 0, "starts_at": [-3.103, -3.583, -4.987]}, "supercell_after_the_kick_of_51.4_eV": {"symbols": ["Al", "Al", "N", "N", "Al", "Al", "N", "N", "Al", "Al", "N", "N", "Al", "Al", "N", "N", "Al", "Al", "N", "N", "Al", "Al", "N", "N", "Al", "Al", "N", "N", "Al", "Al", "N", "N", "Al", "Al", "N", "N", "Al", "Al", "N", "N", "Al", "Al", "N", "N", "Al", "Al", "N", "N", "Al", "Al", "N", "N", "Al", "Al", "N", "N", "Al", "Al", "N", "N", "Al", "Al", "N", "N", "Al", "Al", "N", "N", "Al", "Al", "N", "N", "Al", "Al", "N", "N", "Al", "Al", "N", "N", "Al", "Al", "N", "N", "Al", "Al", "N", "N", "Al", "Al", "N", "N", "Al", "Al", "N", "N", "Al", "Al", "N", "N", "Al", "Al", "N", "N", "Al", "Al", "N", "N", "Al", "Al", "N", "N", "Al", "Al", "N", "N", "Al", "Al", "N", "N", "Al", "Al", "N", "N", "Al", "Al", "N", "N", "Al", "Al", "N", "N", "Al", "Al", "N", "N", "Al", "Al", "N", "N", "Al", "Al", "N", "N", "Al", "Al", "N", "N", "Al", "Al", "N", "N", "Al", "Al", "N", "N", "Al", "Al", "N", "N", "Al", "Al", "N", "N", "Al", "Al", "N", "N", "Al", "Al", "N", "N", "Al", "Al", "N", "N", "Al", "Al", "N", "N", "Al", "Al", "N", "N", "Al", "Al", "N", "N", "Al", "Al", "N", "N"], "cell": [[4.6548, 8.0624, -9.9511], [-4.6548, -8.0624, -9.9511], [-4.6548, 13.4373, 0.0]], "positions": [[-6.0, -1.69, -7.68], [-1.56, -4.47, -7.39], [-3.11, -3.57, -8.08], [-1.38, -4.58, -5.61], [-4.61, -0.89, -5.0], [-3.04, -1.8, -7.43], [-4.54, -0.82, -8.16], [-3.13, -1.6, -5.65], [-6.21, 1.83, -4.97], [-4.62, 0.93, -7.46], [-6.2, 1.78, -8.06], [-4.7, 0.92, -5.57], [-7.76, 4.49, -4.99], [-6.21, 3.59, -7.47], [-7.76, 4.48, -8.07], [-6.21, 3.59, -5.57], [-1.54, -0.9, -9.97], [0.0, -1.79, -12.46], [-1.55, -0.9, -13.06], [0.01, -1.8, -10.57], [-1.59, -0.93, -5.0], [0.0, -1.8, -7.47], [-1.51, -0.89, -8.09], [0.0, -1.79, -5.58], [-1.55, -0.9, -0.02], [-0.01, -1.8, -2.51], [-1.55, -0.9, -3.09], [0.01, -1.8, -0.6], [-3.1, 1.8, -9.95], [-1.55, 0.89, -12.46], [-3.1, 1.83, -13.08], [-1.57, 0.88, -10.57], [-3.09, 1.77, -4.99], [-1.56, 0.88, -7.45], [-3.09, 1.81, -8.06], [-1.52, 0.91, -5.56], [-3.09, 1.72, -0.08], [-1.53, 0.88, -2.52], [-3.11, 1.78, -3.08], [-1.52, 0.89, -0.63], [-4.65, 4.47, -4.97], [-3.11, 3.59, -7.45], [-4.66, 4.48, -8.05], [-3.1, 3.57, -5.55], [-4.65, 4.47, -0.04], [-3.1, 3.57, -2.5], [-4.65, 4.47, -3.06], [-3.09, 3.56, -0.57], [-6.21, 7.2, -4.98], [-4.68, 6.28, -7.44], [-6.22, 7.16, -8.08], [-4.64, 6.23, -5.55], [-0.03, 1.78, -9.96], [1.54, 0.9, -12.46], [-0.01, 1.78, -13.04], [1.52, 0.89, -10.56], [0.01, 1.8, -5.0], [1.49, 0.89, -7.48], [-0.03, 1.79, -8.06], [1.58, 0.89, -5.59], [0.01, 1.79, -0.02], [1.56, 0.89, -2.51], [0.02, 1.8, -3.1], [1.56, 0.9, -0.62], [0.02, 1.8, 4.96], [1.56, 0.9, 2.49], [0.0, 1.79, 1.86], [1.56, 0.88, 4.38], [-1.57, 4.48, -9.94], [0.02, 3.57, -12.43], [-1.57, 4.49, -13.0], [-0.07, 3.55, -10.51], [-1.55, 4.47, -4.99], [0.0, 3.6, -7.52], [-1.57, 4.49, -8.04], [0.01, 3.59, -5.6], [-1.54, 4.48, -0.04], [0.01, 3.58, -2.5], [-1.55, 4.47, -3.08], [0.0, 3.59, -0.6], [-3.11, 7.17, -9.93], [-1.54, 6.27, -12.41], [-3.11, 7.17, -13.01], [-1.57, 6.27, -10.53], [-3.12, 7.17, -4.98], [-1.57, 6.27, -7.46], [-3.12, 7.17, -8.04], [-1.55, 6.27, -5.56], [-3.09, 7.16, -0.05], [-1.54, 6.27, -2.51], [-3.1, 7.16, -3.06], [-1.53, 6.28, -0.59], [-4.67, 9.85, -9.95], [-3.11, 8.98, -12.42], [-4.66, 9.85, -13.05], [-3.11, 8.96, -10.54], [-4.68, 9.84, -4.99], [-3.13, 8.96, -7.45], [-4.65, 9.86, -8.08], [-3.06, 8.96, -5.56], [-4.64, 9.85, -0.02], [-3.11, 8.96, -2.5], [-4.63, 9.86, -3.08], [-3.08, 8.95, -0.58], [1.54, 4.49, -10.18], [3.09, 3.6, -12.49], [1.53, 4.48, -12.65], [3.16, 3.57, -10.55], [1.55, 4.47, -5.01], [3.06, 3.64, -7.54], [1.53, 4.5, -8.15], [3.11, 3.57, -5.62], [1.56, 4.48, 0.0], [3.1, 3.58, -2.51], [1.56, 4.47, -3.11], [3.1, 3.58, -0.62], [-0.01, 7.17, -9.95], [1.54, 6.26, -12.48], [-0.04, 7.17, -13.06], [1.54, 6.35, -10.54], [0.01, 7.17, -5.0], [1.54, 6.26, -7.52], [-0.03, 7.15, -8.05], [1.55, 6.26, -5.6], [0.06, 7.2, -0.09], [1.57, 6.26, -2.52], [0.01, 7.17, -3.09], [1.58, 6.26, -0.64], [-1.56, 9.85, -9.96], [-0.02, 8.95, -12.46], [-1.57, 9.86, -13.03], [-0.03, 8.95, -10.57], [-1.55, 9.84, -4.98], [-0.03, 8.92, -7.47], [-1.54, 9.86, -8.06], [0.02, 8.98, -5.58], [-1.54, 9.85, -0.01], [0.01, 8.98, -2.52], [-1.54, 9.86, -3.08], [0.01, 8.98, -0.63], [-3.11, 12.54, -9.97], [-1.56, 11.65, -12.44], [-3.1, 12.53, -13.04], [-1.55, 11.65, -10.53], [-3.14, 12.53, -4.98], [-1.56, 11.64, -7.46], [-3.08, 12.55, -8.07], [-1.58, 11.64, -5.57], [-3.11, 12.55, -0.01], [-1.58, 11.64, -2.47], [-3.1, 12.54, -3.09], [-1.56, 11.65, -0.59], [3.1, 7.16, -5.0], [4.67, 6.26, -7.48], [3.12, 7.14, -8.07], [4.66, 6.27, -5.58], [1.59, 9.87, -5.02], [3.15, 8.91, -7.47], [1.56, 9.71, -8.13], [3.09, 8.93, -5.59], [-0.11, 12.48, -4.89], [1.57, 11.43, -7.68], [0.07, 12.57, -8.02], [1.51, 11.75, -5.67], [-0.01, 12.55, 0.01], [1.55, 11.65, -2.47], [-0.01, 12.54, -3.06], [1.53, 11.65, -0.59], [-1.6, 15.25, -10.04], [-0.01, 14.33, -12.45], [-1.55, 15.21, -13.02], [0.0, 14.33, -10.51], [-1.55, 15.24, -5.02], [-0.18, 14.43, -7.71], [-1.67, 15.28, -8.13], [0.09, 14.29, -5.67], [-1.56, 15.23, 0.01], [-0.01, 14.34, -2.46], [-1.53, 15.22, -3.13], [0.0, 14.34, -0.59], [3.28, 12.49, -4.88], [4.7, 11.64, -7.4], [3.02, 12.6, -8.03], [4.51, 11.52, -5.63], [1.56, 15.35, -4.89], [1.57, 13.43, -6.51], [1.56, 15.15, -8.02], [3.01, 14.3, -5.67], [-0.02, 17.94, -5.0], [1.56, 17.03, -7.46], [0.02, 17.89, -8.07], [1.55, 17.05, -5.57]]}}, "run_times": ["r²SCAN relaxation of the crystal's own cell in VASP (4 atoms): 152 s on 16 vCPUs (AMD EPYC).", "r²SCAN relaxation in VASP (192 atoms): 299 s on 32 vCPUs (Intel Xeon).", "a leg of a r²SCAN trajectory in VASP, 18 runs (192 atoms): 684 to 3,737 s each on 32 vCPUs (AMD EPYC, Intel Xeon).", "r²SCAN relaxation after a trajectory, in VASP (192 atoms): 515 s on 32 vCPUs (AMD EPYC).", "single points in VASP (r²SCAN, PBEsol, RPBE), 3 runs (192 atoms): 144 to 219 s each on 32 vCPUs (AMD EPYC).", "single point in VASP (r²SCAN), 4 runs (192 atoms): 286 to 407 s each on 32 vCPUs (AMD EPYC, Intel Xeon).", "single points in VASP (r²SCAN, HSE06), 3 runs (192 atoms): 705 to 1,330 s each on 32 vCPUs (AMD EPYC, Intel Xeon).", "r²SCAN single point in VASP, with Bader's charges by critic2 (192 atoms): 220 s on 32 vCPUs (AMD EPYC)."]}